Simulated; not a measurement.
{"formula": "YZr2In", "space_group": "P4/mmm", "property": "plasma frequency and Fermi velocity", "method": {"name": "r²SCAN", "program": "The DFT code and BoltzTraP2 26.3.1", "known_error": "In our tests on 28 metals, its plasma frequencies missed the measured ones by 13% in the median and were mostly too high, most of all in the magnets Fe and FeSn, at 1.7 and 2.6 times the measured."}, "notes": ["BoltzTraP2 interpolated the bands from 671 irreducible k-points. The sums over the Fermi surface are at 300 K, without spin–orbit coupling. The plasma frequency is Drude's, unscreened. All electrons are taken to have one mean free path λ, which isn't calculated. Correlations that make electrons heavier are left out.", "These are the figures of the magnetic order that is given, and can change much with that order."], "caution": "The crystal's structure or ground state is in some doubt; see the notes after the results.", "structure": {"cell": {"a": 4.571, "c": 4.634}, "sites": [["Y", "1a", 0, 0, 0], ["Zr", "2e", 0, 0.5, 0.5], ["In", "1c", 0.5, 0.5, 0]], "relaxed_in": "r²SCAN", "starting_structure": "a calculated one from the Open Quantum Materials Database"}, "values": {"plasma_frequency_eV": 2.84, "rms_fermi_velocity_1e5_m_per_s": 2.92, "resistivity_times_mean_free_path_1e-16_ohm_m2": 20.2, "lowest_plasma_frequency_eV": 2.71, "highest_plasma_frequency_eV": 3.08, "resistivity_times_mean_free_path_along_best_axis_1e-16_ohm_m2": 18.8, "resistivity_times_mean_free_path_along_worst_axis_1e-16_ohm_m2": 21.0}, "ground_state": {"method": "r²SCAN", "program": "dft", "energy_above_hull_meV_per_atom": 127, "magnetic_order": "antiferromagnetic"}, "notes_on_the_results": {"notes": ["The plasma frequency is 2.71 eV in the ab plane and 3.08 along c, with a root mean square of 2.84. On their own k-mesh, these sums have 0.88 states per eV and atom at the Fermi level.", "The resistivity times λ is 21.0 × 10⁻¹⁶ Ω m² in the ab plane and 18.8 along c, with a harmonic mean of 20.2.", "The remaining notes are on the crystal's structure and ground state.", "DFT often gives a metal weak moments that the real one lacks, so this one's may not be real."]}, "run_times": {"this_property": ["r²SCAN single point with band energies, 7 runs (8 atoms, 1,152 k-points, spin-polarised): from 34 s (bands at 256 k-points) to 54 s (bands at 671 k-points) on 16 vCPUs, summing to 5.1 min.", "BoltzTraP2, band interpolation and Boltzmann transport, 4 runs (8 atoms, 14 bands): from 3 s (50 irreducible k-points) to 7 s (671 irreducible k-points) on 4 vCPUs (AMD EPYC), summing to 18 s.", "Together these used 83 vCPU-minutes."]}}